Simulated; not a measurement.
{"formula": "Ag2BeSnSe4", "space_group": "I-42m", "property": "point defect", "of": {"defect": "interstitial H"}, "method": {"name": "HSE06 supercell at one k-point, with the atoms held where r²SCAN+rVV10 left them after a search in PBEsol, and corrected for its size", "program": "VASP 6.6.1, with our DFT code for the band gap and the permittivities, and pydefect 0.10.1 for the correction", "known_error": "Hydrogen's levels were 0.09 eV from measured ones on average in eight semiconductors."}, "notes": ["Charges from +1 to −1 were calculated, in a supercell of 48 atoms whose images lie 10.8 Å apart. There, at one mean-value k-point, away from Γ, VASP relaxed eleven defect structures with PBEsol, and then, with r²SCAN+rVV10, the best at each charge that the defect held. A relaxation stops, often at its first step in the second functional, once it is predicted to gain under 4 meV more in the first or 8 meV in the second, and that gain is counted. One that runs out of steps may have up to 50 meV left. The size correction (after Kumagai and Oba) uses a static permittivity of 9.5 to 12.0 by axis, from our DFT code's perturbation theory with r²SCAN. That functional gives this crystal a direct gap of only 0.19 eV, so the permittivity is a rough one, from a coarse k-mesh that avoids the points of high symmetry.", "Only its likeliest places were calculated, so a lower one may have been missed. Only the nearest neighbours are listed, so longer bonds may be left out.", "The remaining notes are on the crystal's structure and ground state.", "The ground state's two gaps alone don't show whether spin–orbit coupling has inverted the bands.", "r²SCAN+rVV10 puts Cu's and Ag's filled d levels too high, so such a compound's gap is typically 0.6 to 1.1 eV too narrow, and can close."], "caution": "Some of these results are doubtful; see the notes after them.", "structure": {"cell": {"a": 5.52, "c": 12.643}, "sites": [["Ag", "4d", 0, 0.5, 0.25], ["Be", "2a", 0, 0, 0], ["Sn", "2b", 0, 0, 0.5], ["Se", "8i", 0.2254, 0.2254, 0.1116]], "relaxed_in": "r²SCAN+rVV10", "starting_structure": "a calculated one, made by putting other elements into a structure from the Materials Project or the Crystallography Open Database and relaxing it with the learned potential PET-OMat"}, "values": {"host_band_gap_eV": 0.72, "stable_charges": [1, 0], "further_charges_may_be_stable": true, "transition_levels": [{"charges": "+1/0", "above_valence_band_eV": null, "below_conduction_band_eV": null}]}, "ground_state": {"method": "r²SCAN+rVV10", "program": "our DFT code", "energy_above_hull_meV_per_atom": 54, "magnetic_order": "none"}, "notes_on_the_results": {"notes": ["VASP then ran HSE06 on three of the defect's structures and on the perfect cell, with the atoms held. Those are the states that were stable in r²SCAN or might become so, and the hybrid hasn't tested any other charge. The valence-band top is the perfect cell's highest level, moved by r²SCAN's step from its k-point to the true top, and the gap of 0.7 eV is HSE06's by our DFT code. These values leave out spin–orbit coupling, which narrows the ground state's gap by 0.06 eV.", "As the Fermi level rises through the gap, the defect's charge goes from +1 to 0. (+1/0) isn't settled: at a charge of 0, not every starting structure settled in the search for a distortion that traps its electron. It isn't known whether the defect can turn negative.", "Counting from the valence-band top, the study from r²SCAN+rVV10's energies, in the same gap, has (+1/0) not settled.", "At a charge of +1, it has 1 Se at 1.52 Å, and one Ag atom has moved 0.9 Å away from it.", "These further numbers aren't settled. By HSE06's own states, at +1, 0 and −1, (+1/0) lies 0.17 eV inside the conduction band. The energy of so spread an electron depends on the cell. At its one k-point, the perfect crystal's lowest empty level lies 0.52 eV above the conduction-band bottom, and the electron gains up to 0.11 eV by exchange with itself."]}, "run_times": {"this_property": ["Our DFT code, r²SCAN single point, 2 runs (8 atoms): 7 s (75 k-points) and 14 s (200 k-points) on 4 vCPUs (AMD EPYC).", "Our DFT code, r²SCAN single point with band energies, 3 runs (8 atoms, 147 k-points): from 9 s (bands at 3 k-points) to 18 s (bands at 70 k-points) on 4 vCPUs (AMD EPYC), summing to 37 s.", "Our DFT code, HSE06 single point with band energies, 2 runs (8 atoms, 75 k-points): 51 s (bands at 1 k-point) and 80 s (bands at 3 k-points) on 16 vCPUs (AMD EPYC).", "Our DFT code, HSE06 single point (8 atoms, 75 k-points): 19 s on 16 vCPUs (AMD EPYC).", "Our DFT code, r²SCAN single point with band energies (8 atoms, 147 k-points, bands at 4 k-points): 10 s on 4 vCPUs (Intel Xeon 6975P-C).", "Our DFT code, r²SCAN DFPT permittivity and Born charges with their ground state (8 atoms, 75 k-points): 32 min on 4 vCPUs (Intel Xeon Platinum 8124M).", "Our DFT code, r²SCAN DFPT Γ-point phonons with their ground state (8 atoms, 75 k-points): 54 min on 4 vCPUs (Intel Xeon 6975P-C).", "pydefect, finite-size charge corrections, 13 runs: 2 to 3 s each on 4 vCPUs (AMD EPYC), summing to 29 s.", "Its runs, timed or not, include those on the perfect crystal, and the semilocal search for the defect's structures."]}}